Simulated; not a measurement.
{"material": "amorphous SiO₂/largely crystalline HfO₂ with an oxide layer of 75% Sm and 25% Zr", "family": "dipole layers between amorphous silica and largely crystalline hafnia", "design": {"dopant": "Zr", "codopant": "Sm", "share": 75}, "added_cations_1e14_per_cm2": {"Sm": 5.44, "Zr": 1.81}, "method": "Learned potentials made this structure. NEP89 quenched the two films, and PET-MAD relaxed them, and then, with every mass set to 25 u, melted the middle of the stack at 5000 K, held it at 3200 K for 4.5 ps, cooled it to 1400 K in 9 ps and then to 100 K, and relaxed it. r²SCAN in our DFT code at 500 eV (PAW, Γ point, dipole correction) then relaxed it for up to 12 steps, towards 0.12 eV/Å. Atoms tagged 0 stayed where the potentials put them, and those tagged 2 moved as one body. The undoped stacks' and crystalline oxides' values were calculated beforehand in our DFT code, with the same PAW files. A threshold shift is the vacuum step of a blank, which is the same stack with a layer of HfO₂, less this stack's. The learned potential is poor for open 4f shells, so it melted Y in place of Sm, and only the DFT relaxation tells the two apart. There Sm is trivalent, with its 4f electrons held in the core, so their levels are left out of the gap.", "check_against_measurements": "This method missed its check: for six elements, differences between mean shifts were 0.32 V off, where 0.25 was allowed and predicting no change gives 0.44. That supports a large change's direction, and not its size. The other quantities are unchecked. No measured shift was compared for Sm. No measured shift was compared for Zr.", "limits": "There is no silicon channel, gate metal or fixed charge, and the layer was put at the interface by hand. The potentials have no explicit long-range electrostatics. PET-MAD's energies favour large dipoles more than r²SCAN's do, so it probably exaggerates differences between layers. The slab's free faces can set its gap. The melt's height is fixed by an assumed volume for each oxide, which the added thickness mostly repeats.", "note": "This is one small glass. Its step scatters from glass to glass by 0.6 to 1.2 V, depending on the layer, so only the mean of many is a prediction. A state's shares are as our DFT code divides it among the atoms, and another division would give other shares.", "caution": "Some of these results are doubtful; see the notes after them.", "zero_of_the_shifts": "The blank only adds HfO₂ to HfO₂, which should shift nothing, yet its vacuum step lies 0.26 ± 0.05 V from that of the stack with no layer, for an unknown cause. So the zero of these shifts is unsure by about that much, and those from the blank were mostly more negative than the measured ones.", "threshold_shift_of_all_cells_V": {"mean": -0.406, "standard_error": 0.067, "cells": 128, "mean_from_the_stack_with_no_layer": -0.142}, "r2SCAN": {"vacuum_step_hafnia_less_silica_eV": -1.237, "slab_gap_eV": 4.031, "highest_filled_state_shares": {"O": 0.95, "Si": 0.03, "Hf": 0.01, "Sm": 0.02, "Zr": 0.0}, "lowest_empty_state_shares": {"O": 0.41, "Si": 0.0, "Hf": 0.58, "Sm": 0.01, "Zr": 0.0}, "threshold_shift_V": -0.39, "largest_force_left_eV_per_angstrom": 0.085, "dopants": {"Sm": {"effective_coordination_number": 5.94, "oxygen_bond_angstrom": 2.356, "share_of_its_oxygens_on_Si": 0.55, "share_of_its_oxygens_on_Hf": 0.48}, "Zr": {"effective_coordination_number": 4.83, "oxygen_bond_angstrom": 2.052, "share_of_its_oxygens_on_Si": 0.18, "share_of_its_oxygens_on_Hf": 0.73}}, "Si_O_Si_bridges": 40, "oxygens_on_one_Si": 16, "O_O_bonds": 0}, "structure_from_the_learned_potentials": {"cell_angstrom": [10.5, 10.5, 29.0], "elements": "O O O Si O Si Si Si O O O O O O Si O Si Si O O O O O O Si O Si O O Si Si Si O Si O O O Si Si O O O O O O O O Si O O O Si O Si O O O O O O Si O Si O Si O Si O Si O Si O O O O O O O Hf O O O O O O Hf Hf Hf O Hf O Hf O O Hf O O O O O O O O O O Hf O O Hf O O O O Hf O Hf Hf O O O O Hf O Hf O O Hf O O O Hf Hf O O Hf Hf Hf Hf O Hf Hf O O Hf O Sm O Zr O O Sm O O O O O O Sm O Sm Sm Sm O Zr O", "tags": "101000111111111001111000110001010101111100111011101011100000001001110000112112112122122211111222121211211222112211112222212112211111212222212221111111111111111111111", "positions_angstrom": [[4.415, 7.853, 11.03], [4.009, 0.845, 5.66], [9.901, 6.836, 12.115], [4.506, 9.771, 5.775], [3.148, 3.468, 6.127], [2.521, 4.906, 6.724], [3.073, 4.688, 9.608], [9.053, 2.952, 9.154], [6.195, 9.778, 9.7], [1.979, 7.446, 12.318], [8.912, 2.375, 12.765], [0.329, 9.267, 12.702], [3.12, 5.623, 10.935], [8.185, 4.871, 12.122], [7.925, 3.294, 11.848], [4.399, 2.02, 8.02], [7.486, 9.611, 5.966], [3.874, 1.912, 9.617], [6.485, 2.763, 12.345], [5.321, 10.184, 12.972], [7.959, 6.87, 13.877], [7.993, 0.663, 5.825], [10.472, 0.589, 6.21], [8.596, 8.468, 5.552], [7.485, 9.295, 10.596], [5.706, 5.526, 10.79], [9.773, 7.464, 6.108], [3.448, 8.718, 5.064], [9.188, 4.302, 8.237], [4.131, 0.589, 12.352], [3.411, 1.947, 6.723], [0.518, 7.941, 11.818], [0.634, 7.739, 5.218], [1.287, 2.77, 10.429], [2.069, 1.305, 7.381], [0.741, 0.855, 14.171], [1.582, 4.121, 9.554], [9.003, 5.893, 13.078], [3.39, 6.925, 11.871], [0.064, 3.043, 15.924], [2.666, 6.396, 6.016], [0.243, 10.16, 8.605], [8.736, 8.931, 9.665], [2.289, 1.639, 9.815], [1.578, 3.038, 11.953], [9.349, 5.873, 6.035], [2.719, 10.347, 12.618], [1.452, 10.042, 13.65], [0.613, 8.094, 10.196], [8.902, 1.745, 8.103], [4.497, 0.967, 10.771], [9.834, 4.478, 6.749], [4.101, 3.484, 10.106], [10.162, 2.042, 17.135], [10.27, 2.447, 10.076], [1.863, 9.152, 6.904], [10.144, 7.732, 7.685], [6.03, 9.548, 5.194], [9.42, 3.087, 5.944], [0.948, 4.583, 6.898], [9.185, 1.55, 6.503], [3.348, 5.159, 8.081], [5.704, 7.021, 10.318], [7.209, 9.273, 7.529], [2.166, 7.961, 5.79], [7.872, 3.114, 10.222], [10.18, 8.699, 9.017], [7.377, 9.384, 14.673], [1.078, 0.036, 7.265], [4.611, 9.432, 7.373], [5.838, 8.989, 8.327], [5.655, 7.423, 8.716], [4.802, 9.888, 17.494], [8.284, 5.87, 16.463], [1.614, 4.452, 23.884], [10.463, 1.144, 20.371], [5.858, 7.053, 15.726], [4.052, 0.943, 23.934], [1.55, 7.98, 16.471], [0.96, 1.258, 17.782], [1.649, 2.705, 21.927], [3.521, 7.278, 16.838], [1.612, 0.952, 23.88], [6.865, 7.946, 23.885], [0.502, 6.436, 17.962], [5.49, 4.446, 22.411], [0.242, 4.448, 22.408], [8.158, 6.195, 23.508], [2.798, 3.729, 18.964], [4.678, 3.865, 18.566], [5.797, 5.855, 18.091], [6.858, 6.084, 19.834], [8.415, 4.882, 19.664], [4.055, 4.445, 23.935], [5.49, 0.944, 22.412], [9.303, 0.948, 23.936], [5.858, 7.986, 19.728], [1.651, 9.696, 21.926], [4.344, 4.391, 16.575], [9.306, 4.447, 23.934], [3.145, 4.176, 14.194], [5.617, 4.444, 20.286], [9.622, 2.699, 22.118], [3.052, 1.523, 16.044], [5.767, 4.482, 14.494], [8.156, 9.694, 23.51], [9.626, 9.7, 22.121], [4.373, 2.694, 22.121], [0.867, 9.856, 19.63], [4.245, 6.576, 13.246], [6.9, 6.197, 21.925], [9.624, 6.197, 22.115], [7.276, 0.838, 19.293], [6.521, 5.027, 16.25], [7.268, 8.704, 17.542], [3.168, 0.562, 17.765], [8.155, 2.696, 23.511], [4.375, 9.694, 22.118], [6.901, 9.691, 21.927], [6.865, 4.449, 23.881], [1.614, 7.945, 23.878], [6.696, 1.392, 17.317], [1.651, 6.193, 21.922], [3.677, 5.842, 15.19], [1.987, 9.294, 18.015], [4.375, 6.194, 22.118], [0.239, 0.95, 22.411], [8.449, 7.402, 19.849], [6.058, 1.612, 15.42], [0.373, 4.384, 20.367], [5.253, 7.964, 17.609], [1.304, 2.629, 19.618], [9.306, 7.945, 23.931], [0.52, 7.959, 20.339], [0.242, 7.946, 22.406], [5.493, 7.944, 22.411], [2.906, 6.194, 23.507], [2.905, 2.696, 23.509], [4.055, 7.944, 23.935], [10.171, 6.207, 19.697], [2.906, 9.693, 23.509], [6.898, 2.695, 21.928], [6.862, 0.945, 23.881], [7.77, 9.3, 19.431], [10.099, 7.912, 15.894], [10.374, 5.222, 16.218], [2.51, 0.875, 19.672], [4.251, 2.666, 15.097], [4.15, 2.017, 13.153], [4.801, 1.906, 18.199], [7.266, 0.873, 13.555], [6.939, 7.793, 11.123], [8.713, 1.331, 16.868], [1.754, 6.165, 15.453], [9.994, 3.069, 18.427], [7.795, 10.114, 11.891], [9.92, 5.006, 14.061], [0.374, 2.861, 13.683], [6.794, 3.386, 17.555], [4.833, 4.163, 12.344], [6.165, 8.166, 13.318], [8.468, 2.682, 19.993], [1.974, 9.111, 14.905], [8.181, 7.929, 15.79], [9.567, 9.667, 18.864]]}, "structure_after_r2SCAN": {"cell_angstrom": [10.5, 10.5, 29.0], "elements": "O O O Si O Si Si Si O O O O O O Si O Si Si O O O O O O Si O Si O O Si Si Si O Si O O O Si Si O O O O O O O O Si O O O Si O Si O O O O O O Si O Si O Si O Si O Si O Si O O O O O O O Hf O O O O O O Hf Hf Hf O Hf O Hf O O Hf O O O O O O O O O O Hf O O Hf O O O O Hf O Hf Hf O O O O Hf O Hf O O Hf O O O Hf Hf O O Hf Hf Hf Hf O Hf Hf O O Hf O Sm O Zr O O Sm O O O O O O Sm O Sm Sm Sm O Zr O", "tags": "101000111111111001111000110001010101111100111011101011100000001001110000112112112122122211111222121211211222112211112222212112211111212222212221111111111111111111111", "positions_angstrom": [[4.394, 7.884, 11.025], [4.009, 0.845, 5.66], [9.845, 6.881, 12.086], [4.506, 9.771, 5.775], [3.148, 3.468, 6.127], [2.521, 4.906, 6.724], [3.018, 4.717, 9.587], [9.037, 2.959, 9.16], [6.177, 9.79, 9.7], [1.925, 7.515, 12.309], [8.888, 2.533, 12.727], [0.248, 9.316, 12.645], [3.017, 5.699, 10.876], [8.07, 4.997, 12.14], [7.853, 3.417, 11.836], [4.399, 2.02, 8.02], [7.486, 9.611, 5.966], [3.85, 1.938, 9.61], [6.424, 2.86, 12.34], [5.22, 10.323, 13.036], [7.922, 7.008, 13.898], [7.993, 0.663, 5.825], [10.472, 0.589, 6.21], [8.596, 8.468, 5.552], [7.457, 9.28, 10.605], [5.616, 5.529, 10.75], [9.773, 7.464, 6.108], [3.448, 8.718, 5.064], [9.188, 4.302, 8.237], [4.03, 0.691, 12.397], [3.411, 1.947, 6.723], [0.462, 7.98, 11.787], [0.634, 7.739, 5.218], [1.287, 2.792, 10.372], [2.069, 1.305, 7.381], [0.589, 0.92, 14.085], [1.536, 4.134, 9.472], [8.922, 6.003, 13.091], [3.319, 6.981, 11.829], [-0.11, 3.038, 15.874], [2.666, 6.396, 6.016], [0.243, 10.16, 8.605], [8.733, 8.976, 9.689], [2.264, 1.64, 9.769], [1.724, 3.139, 11.85], [9.349, 5.873, 6.035], [2.617, 10.427, 12.588], [1.339, 10.114, 13.607], [0.601, 8.086, 10.169], [8.902, 1.745, 8.103], [4.453, 1.059, 10.826], [9.834, 4.478, 6.749], [4.038, 3.518, 10.069], [9.982, 2.169, 17.161], [10.25, 2.472, 10.109], [1.863, 9.152, 6.904], [10.144, 7.732, 7.685], [6.03, 9.548, 5.194], [9.42, 3.087, 5.944], [0.948, 4.583, 6.898], [9.185, 1.55, 6.503], [3.348, 5.159, 8.081], [5.673, 7.019, 10.302], [7.209, 9.273, 7.529], [2.166, 7.961, 5.79], [7.851, 3.183, 10.214], [10.161, 8.709, 9.009], [7.252, 9.507, 14.752], [1.078, 0.036, 7.265], [4.611, 9.432, 7.373], [5.838, 8.989, 8.327], [5.655, 7.423, 8.716], [4.696, 10.158, 17.493], [8.127, 6.014, 16.476], [1.384, 4.738, 23.885], [10.255, 1.442, 20.361], [5.692, 7.183, 15.705], [3.823, 1.229, 23.935], [1.393, 8.153, 16.502], [0.717, 1.33, 17.831], [1.419, 2.992, 21.928], [3.38, 7.496, 16.812], [1.383, 1.238, 23.881], [6.636, 8.233, 23.886], [0.346, 6.718, 18.007], [5.261, 4.732, 22.412], [0.012, 4.735, 22.409], [7.929, 6.482, 23.509], [2.603, 4.024, 18.987], [4.487, 4.127, 18.582], [5.605, 6.087, 18.094], [6.656, 6.36, 19.84], [8.227, 5.209, 19.533], [3.826, 4.731, 23.936], [5.26, 1.231, 22.413], [9.074, 1.234, 23.937], [5.638, 8.231, 19.705], [1.421, 9.983, 21.927], [4.149, 4.601, 16.602], [9.076, 4.733, 23.935], [2.929, 4.285, 14.262], [5.43, 4.716, 20.294], [9.392, 2.986, 22.119], [2.825, 1.736, 16.096], [5.601, 4.546, 14.568], [7.927, 9.981, 23.511], [9.397, 9.986, 22.122], [4.144, 2.981, 22.122], [0.645, 10.141, 19.591], [4.121, 6.594, 13.219], [6.671, 6.484, 21.926], [9.395, 6.484, 22.116], [6.967, 1.024, 19.344], [6.348, 5.208, 16.282], [7.11, 8.856, 17.56], [2.983, 0.762, 17.792], [7.926, 2.983, 23.512], [4.146, 9.98, 22.119], [6.672, 9.978, 21.928], [6.635, 4.735, 23.882], [1.385, 8.232, 23.879], [6.406, 1.543, 17.391], [1.422, 6.48, 21.923], [3.497, 5.997, 15.198], [1.849, 9.484, 18.045], [4.146, 6.481, 22.119], [0.01, 1.237, 22.412], [8.239, 7.683, 19.949], [5.88, 1.754, 15.473], [0.127, 4.65, 20.367], [5.091, 8.191, 17.584], [1.132, 2.914, 19.662], [9.077, 8.231, 23.932], [0.303, 8.26, 20.344], [0.013, 8.232, 22.407], [5.264, 8.23, 22.412], [2.677, 6.48, 23.508], [2.676, 2.983, 23.51], [3.826, 8.23, 23.936], [9.974, 6.509, 19.715], [2.677, 9.98, 23.51], [6.669, 2.982, 21.929], [6.633, 1.232, 23.882], [7.544, 9.532, 19.452], [9.962, 8.168, 15.933], [10.243, 5.257, 16.338], [2.326, 1.161, 19.676], [4.105, 2.811, 15.162], [3.999, 2.092, 13.244], [4.556, 2.161, 18.212], [7.258, 1.004, 13.612], [6.925, 7.762, 11.078], [8.472, 1.562, 17.039], [1.593, 6.319, 15.522], [9.953, 3.372, 18.328], [7.67, 10.038, 11.962], [9.833, 5.132, 14.09], [0.454, 3.033, 13.638], [6.572, 3.575, 17.641], [4.644, 4.206, 12.354], [6.059, 8.259, 13.29], [8.25, 2.967, 19.89], [1.866, 9.22, 14.883], [8.063, 8.066, 15.826], [9.335, 9.93, 18.883]]}, "notes_on_the_results": {"known_limit": "Where our DFT code holds a lanthanide's 4f shell in the core, it uses pslibrary's PAW files with an added f projector. That projector was set by agreement with VASP, so a repeat in VASP isn't wholly independent. "}, "run_times": ["melt and quench of 2 cells with the learned potential PET-MAD, 64 runs (165 atoms): 2,221 to 6,675 s each on 4 vCPUs (AMD EPYC, Intel Xeon).", "r²SCAN relaxation in our DFT code, 128 runs (165 atoms): 161 to 1,222 s each on 16 vCPUs (AMD EPYC, Intel Xeon).", "HSE06 single point in our DFT code, 4 runs (165 atoms): 526 to 1,057 s each on 16 vCPUs (AMD EPYC, Intel Xeon)."]}